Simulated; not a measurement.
{"formula": "NpSe2BrCl", "space_group": "P-1", "property": "electric field gradients and quadrupole couplings", "method": {"name": "r²SCAN+rVV10", "program": "dft", "known_error": "In our tests on 74 crystals, none a known magnet or with a U, 83 quadrupole couplings lay typically 10% from the measured ones, but small ones can be far off, and in four salts with nearly degenerate d orbitals Fe's Mössbauer splittings were mostly 1.6 to 3 times too large."}, "notes": ["The gradients are for atoms at rest. Vzz is the tensor's principal value of largest size. A coupling is the size of eQVzz/h, for the isotope's tabulated quadrupole moment Q (Stone, IAEA, INDC(NDS)-0833, 2021). A site's number counts its element's sites in the structure's order.", "Spin–orbit coupling is left out, which can move the gradients at and beside Np. In our tests it moved some heavy elements' by next to nothing, and Bi's in Bi₂Se₃ by over half.", "The gradients are those of the magnetic state, whose order, uneven filling of the orbitals or slight distortion can give a site a gradient or an asymmetry that the structure's symmetry forbids. Where it makes a site's atoms differ, the largest is given. An NQR line leaves out the hyperfine field of that order, which would split it.", "The remaining notes are on the crystal's structure and ground state.", "A partly filled 5f shell has several states in r²SCAN, and a calculation can end in one that is up to 0.1 eV per atom above the lowest, with another gap and another ranking of the magnetic orders.", "The ground state's moments on neptunium are the spins alone, without the orbital moments that spin–orbit coupling brings. The real moments on neptunium, and their order, may be quite different, or they may vanish.", "r²SCAN puts the filled 5f levels of neptunium too high and the empty ones too low, so the real gap may be much wider than r²SCAN's, as it was by 1.5 to 2 eV in our tests of three dioxides.", "r²SCAN+rVV10 can choose the wrong magnetic order, or give one to a crystal that really has none."], "caution": "Some of these results are doubtful; see the notes after them.", "structure": {"cell": {"a": 6.892, "b": 7.5, "c": 7.211, "alpha": 66, "beta": 70.07, "gamma": 63.32}, "sites": [["Np", "2i", 0.1415, 0.2034, 0.5005], ["Se", "2i", 0.0648, 0.599, 0.1692], ["Se", "2i", 0.26, 0.4548, 0.6336], ["Br", "2i", 0.4168, 0.8343, 0.7625], ["Cl", "2i", 0.1674, 0.9825, 0.2665]], "relaxed_in": "r²SCAN+rVV10", "starting_structure": "a calculated one from the Open Quantum Materials Database"}, "values": {"sites": {"Np": {"Vzz_1e21_V_per_m2": null}, "Se1": {"Vzz_1e21_V_per_m2": 47.6, "asymmetry": 0.29}, "Se2": {"Vzz_1e21_V_per_m2": 45.9, "asymmetry": 0.29}, "Br": {"Vzz_1e21_V_per_m2": -11.1, "asymmetry": 0.41, "isotope": "79Br", "quadrupole_coupling_size_MHz": 82.9, "highest_NQR_line_MHz": 42.6}, "Cl": {"Vzz_1e21_V_per_m2": -3.86, "asymmetry": 0.97, "isotope": "35Cl", "quadrupole_coupling_size_MHz": 7.62, "highest_NQR_line_MHz": 4.37}}}, "ground_state": {"method": "r²SCAN+rVV10", "program": "dft", "energy_above_hull_meV_per_atom": 64, "magnetic_order": "antiferromagnetic"}, "notes_on_the_results": {"notes": ["In 10²¹ V/m², Vzz comes out as +10.2 (asymmetry 0.16) at Np. That isn't given as a value, since the f shell may be partly filled, and this calculation can't be relied on for which of its orbitals are filled.", "By Löwdin's projections, Cl's p orbital along the axis of Vzz holds 1.84 electrons, and the two across it 1.75 each on average. These counts move charge from anions to cations, so they compare only between sites with like neighbours, and to about 0.03 electron. In our tests an imbalance of under 0.2 electron followed the gradient poorly.", "Where the asymmetry is near 1, Vzz's sign and axis say little."]}, "run_times": {"this_property": ["r²SCAN+rVV10 single point with electric field gradients (20 atoms, 72 k-points, spin-polarised): 12 min on 16 vCPUs (Intel Xeon).", "r²SCAN+rVV10 single point (20 atoms, 72 k-points, spin-polarised): 11 min on 16 vCPUs (AMD EPYC).", "Together these used 6.1 vCPU-hours."]}}